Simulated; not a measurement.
{"formula": "Mg2CoAuN", "space_group": "P4/mmm", "property": "optical response and colour of a metal", "method": {"name": "r²SCAN", "program": "dft", "known_error": "In our tests on 21 metals, its reflectance near 633 nm missed the measured one by 4 percentage points in the median, but by 19 to 28 in copper, TiN and AuAl₂, and in an earlier test by 38 in VN."}, "notes": ["The spectrum is that of independent particles, without local fields or spin–orbit coupling. The free electrons' damping isn't calculated, but taken as 0.1 eV. The transitions between bands are smeared by 0.1 eV, and their lifetimes, which would smooth peaks and dips, are left out.", "A reflectance is a flat surface's at normal incidence, and the colour is that of its mirror reflection in daylight. They and ε are means over polarisations. The film is free-standing and has that mean ε, and the sunlight is AM1.5G. The sphere is far smaller than the wavelength, and a value for a range is a mean over photon energy.", "r²SCAN puts the filled d bands of Au too high, so any transitions from them begin too low, in a true metal by some tenths of an eV. These are the figures of the magnetic order that is given, and can change much with that order. The plasma energy and colour can be far off if the moments are false.", "The lowest plasmon is taken as the first energy at which ε₁ rises through zero with an ε₂ under 2, or under 5 if that zero is sharp. The strongest peak of energy loss can lie far higher.", "The remaining notes are on the crystal's structure and ground state.", "r²SCAN can give a metal moments that are too large, or that the real one lacks, and can choose the wrong order.", "r²SCAN puts the magnetic metals Cr, Fe and Co too low in energy beside many of their compounds, so this crystal's energy above the hull may be too high."], "values": {"unscreened_plasma_energy_of_free_electrons_eV": 4.38, "least_unscreened_plasma_energy_over_polarisations_eV": 2.53, "polarisation_of_plasmon_and_onset": "along c", "lowest_plasmon_eV": 5.03, "interband_onset_eV": null, "reflectance_percent": {"450 nm": 57, "550 nm": 61, "633 nm": 61, "650 nm": 60}, "permittivity_at_633_nm": {"ε1": -5.3, "ε2": 20}, "interband_ε2": {"0.5 eV": 10, "0.75 eV": 8.2, "1 eV": 24, "1.25 eV": 47, "1.5 eV": 33, "2 eV": 19, "3 eV": 11, "5 eV": 4.5}, "plasmonic_quality_−ε1/ε2_at_633_nm": 0.27, "colour_CIELAB": {"L*": 82, "a*": -1, "b*": 3, "C*": 3}, "sunlight_absorbed_by_an_opaque_piece_percent": 39, "daylight_through_a_10_nm_film_percent": 25, "width_of_hyperbolic_range_eV": 0.25, "absorption_of_a_small_sphere_in_water_um2_per_um3": {"400 to 700 nm": 18, "700 to 1350 nm": 4.0}, "mean_interband_ε2_from_800_to_2500_nm": 25}, "structure": {"cell": {"a": 4.315, "c": 3.667}, "sites": [["Mg", "2e", 0, 0.5, 0.5], ["Co", "1a", 0, 0, 0], ["Au", "1c", 0.5, 0.5, 0], ["N", "1b", 0, 0, 0.5]], "relaxed_in": "r²SCAN", "starting_structure": "a calculated one from the Alexandria database"}, "ground_state": {"method": "r²SCAN", "program": "dft", "energy_above_hull_meV_per_atom": 143, "magnetic_order": "antiferromagnetic"}, "notes_on_the_results": {"notes": ["The free electrons' plasma energy is 4.38 eV (2.5 across c and 6.7 along c). The plasmon is given for light polarised along c, where the crystal conducts best. That polarisation's ε₁ first rises through zero at 3.73 eV, but with an ε₂ of 3.7 that is too damped to count as a plasmon. With such a loss a zero counts only if its width is under a fifth of its energy, and this one's width is 0.87 eV. The lowest zero that is sharp, or has little loss, is the plasmon at 5.03 eV. By axis, the lowest plasmons are: none under 8 eV (a zero at 0.50 eV is too damped) across c and 5.03 eV (a zero at 3.73 eV is too damped) along c.", "Up to 8 eV, the mean ε₂ of the transitions between bands has local peaks of 48 at 1.2 eV and 4.0 at 7.2 eV. For light polarised along c, the ε₂ of the transitions between bands is already over 1 at 0.3 eV, the lowest energy that is looked at, so no onset is given. A clear window, in which it stays under 1 just above the plasmon, is looked for only where the plasmon lies under 5 eV.", "At 633 nm, by axis, ε is 0.87 + 21i across c and −18 + 18i along c. Depending on the polarisation, it reflects 54% across c and 74% along c, a contrast of 21 points by the unrounded values.", "The absorption of a small sphere of it in water has no strong, clear peak between 0.5 and 5 eV, but rises to 84 μm² per μm³ by 5 eV. The sphere's plasmon needs ε₁ near −3.5 and a small ε₂.", "From 0.61 eV to 0.86 eV the crystal is hyperbolic: ε₁ is negative for one polarisation and positive for another, and in both larger in size than ε₂. The loss matters least at 0.72 eV, where ε is 22 + 8.4i across c and −51 + 20i along c. Its lower end is set by the positive ε₁, and just beyond it ε is 9.9 + 10i across c. Its upper end is set by the negative ε₁, and just beyond it ε is −24 + 25i along c."]}, "run_times": {"this_property": ["r²SCAN single point with independent-particle optics (10 atoms, 648 k-points, 324-point k-mesh for the optics, 115 bands, k·p interpolation between the k-points, spin-polarised): 3.5 min on 4 vCPUs (Intel Xeon)."]}}